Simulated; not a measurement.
{"formula": "GdPt4In", "space_group": "F-43m", "property": "Bader charges", "method": {"name": "r²SCAN, with Bader's analysis of the density", "program": "our DFT code", "known_error": "In our tests on over 100 crystals, our DFT code's and VASP's mean charges of an element differed by 0.01 e in the median, and by about 0.3 e at most, in perchlorates, where our DFT code's match a calculation with all the electrons."}, "notes": ["A Bader charge is not an oxidation state: in a salt it's usually smaller, and in an alloy it also counts how the atoms share the space.", "Our own script averages the atoms' charges, and gives any maximum of the density on a bond between two like atoms of a non-metal or metalloid to those atoms.", "Electrons between the atoms, as in an electride, count as an atom's unless the density has a maximum there.", "The values leave out spin–orbit coupling.", "The remaining notes are on the crystal's structure and ground state.", "r²SCAN can choose the wrong magnetic order in a metal."], "caution": "The crystal's structure or ground state is in some doubt; see the notes after the results.", "values": {"mean_charges_e": {"Gd": 1.72, "Pt": -0.6, "In": 0.69}, "mean_basin_volumes_Å3": {"Gd": 15.9, "Pt": 19.0, "In": 17.9}}, "structure": {"cell": {"a": 7.606}, "sites": [["Gd", "4a", 0, 0, 0], ["Pt", "16e", 0.6245, 0.6245, 0.6245], ["In", "4c", 0.25, 0.25, 0.25]], "relaxed_in": "r²SCAN", "starting_structure": "a calculated one from the Materials Project"}, "ground_state": {"method": "r²SCAN", "program": "our DFT code", "energy_above_hull_meV_per_atom": 9, "magnetic_order": "ferromagnetic", "kind_of_order_is_decided_in_this_method": false}, "notes_on_the_results": {"notes": ["The remaining notes are on the crystal's structure and ground state.", "The magnetic order is undecided, since the lowest states are too close to rank with confidence."]}, "run_times": {"this_property": ["Our DFT code, r²SCAN single point with Bader charges (6 atoms, 1,024 k-points, spin-polarised): 2.4 min on 4 vCPUs (AMD EPYC)."]}}